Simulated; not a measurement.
{"formula": "C6H14Cl4N2Pd", "space_group": "P-1", "property": "electric field gradients and quadrupole couplings", "method": {"name": "r²SCAN+rVV10", "program": "dft", "known_error": "In our tests on 74 crystals, 83 quadrupole couplings of various elements lay typically 10% from the measured ones, and within 25% four times in five, though small ones can be far off."}, "notes": ["The gradients are for atoms at rest. Vzz is the tensor's principal value of largest size. A coupling is the size of eQVzz/h, for the isotope's tabulated quadrupole moment Q (Stone, IAEA, INDC(NDS)-0833, 2021). A site's number counts its element's sites in the structure's order.", "Our tests had no ²H, and no ¹⁴N in a molecule. Where water or a CH₃, NH₃ or NH₄ group turns, a measured coupling is an average, and can be far smaller."], "caution": "Some of these results are doubtful; see the notes after them.", "values": {"sites": {"N1": {"Vzz_1e21_V_per_m2": -1.94, "asymmetry": 0.17, "isotope": "14N", "quadrupole_coupling_size_MHz": 0.957, "highest_NQR_line_MHz": 0.759}, "N2": {"Vzz_1e21_V_per_m2": -2.17, "asymmetry": 0.1, "isotope": "14N", "quadrupole_coupling_size_MHz": 1.07, "highest_NQR_line_MHz": 0.832}, "H1": {"Vzz_1e21_V_per_m2": 2.56, "asymmetry": 0.06, "isotope": "2H", "quadrupole_coupling_size_MHz": 0.177, "highest_NQR_line_MHz": 0.135}, "H2": {"Vzz_1e21_V_per_m2": 2.63, "asymmetry": 0.06, "isotope": "2H", "quadrupole_coupling_size_MHz": 0.182, "highest_NQR_line_MHz": 0.139}, "H3": {"Vzz_1e21_V_per_m2": 2.69, "asymmetry": 0.02, "isotope": "2H", "quadrupole_coupling_size_MHz": 0.186, "highest_NQR_line_MHz": 0.141}, "H4": {"Vzz_1e21_V_per_m2": 2.56, "asymmetry": 0.06, "isotope": "2H", "quadrupole_coupling_size_MHz": 0.177, "highest_NQR_line_MHz": 0.136}, "H5": {"Vzz_1e21_V_per_m2": 2.57, "asymmetry": 0.08, "isotope": "2H", "quadrupole_coupling_size_MHz": 0.177, "highest_NQR_line_MHz": 0.136}, "H6": {"Vzz_1e21_V_per_m2": 2.59, "asymmetry": 0.08, "isotope": "2H", "quadrupole_coupling_size_MHz": 0.179, "highest_NQR_line_MHz": 0.138}, "H7": {"Vzz_1e21_V_per_m2": 2.65, "asymmetry": 0.07, "isotope": "2H", "quadrupole_coupling_size_MHz": 0.183, "highest_NQR_line_MHz": 0.14}, "H8": {"Vzz_1e21_V_per_m2": 2.62, "asymmetry": 0.06, "isotope": "2H", "quadrupole_coupling_size_MHz": 0.181, "highest_NQR_line_MHz": 0.138}, "H9": {"Vzz_1e21_V_per_m2": 2.6, "asymmetry": 0.09, "isotope": "2H", "quadrupole_coupling_size_MHz": 0.18, "highest_NQR_line_MHz": 0.139}, "H10": {"Vzz_1e21_V_per_m2": 2.66, "asymmetry": 0.05, "isotope": "2H", "quadrupole_coupling_size_MHz": 0.184, "highest_NQR_line_MHz": 0.14}, "H11": {"Vzz_1e21_V_per_m2": 2.64, "asymmetry": 0.07, "isotope": "2H", "quadrupole_coupling_size_MHz": 0.183, "highest_NQR_line_MHz": 0.14}, "H12": {"Vzz_1e21_V_per_m2": 2.61, "asymmetry": 0.06, "isotope": "2H", "quadrupole_coupling_size_MHz": 0.181, "highest_NQR_line_MHz": 0.138}, "H13": {"Vzz_1e21_V_per_m2": 2.63, "asymmetry": 0.06, "isotope": "2H", "quadrupole_coupling_size_MHz": 0.182, "highest_NQR_line_MHz": 0.139}, "H14": {"Vzz_1e21_V_per_m2": 2.41, "asymmetry": 0.01, "isotope": "2H", "quadrupole_coupling_size_MHz": 0.167, "highest_NQR_line_MHz": 0.126}, "Pd1": {"Vzz_1e21_V_per_m2": null}, "Pd2": {"Vzz_1e21_V_per_m2": null}, "C1": {"Vzz_1e21_V_per_m2": 3.95, "asymmetry": 0.49}, "C2": {"Vzz_1e21_V_per_m2": 3.86, "asymmetry": 0.45}, "C3": {"Vzz_1e21_V_per_m2": 4.12, "asymmetry": 0.46}, "C4": {"Vzz_1e21_V_per_m2": 3.92, "asymmetry": 0.48}, "C5": {"Vzz_1e21_V_per_m2": 4.19, "asymmetry": 0.47}, "C6": {"Vzz_1e21_V_per_m2": 3.88, "asymmetry": 0.47}, "Cl1": {"Vzz_1e21_V_per_m2": 18.6, "asymmetry": 0.13, "Vzz_axis": "towards a neighbouring Pd", "isotope": "35Cl", "quadrupole_coupling_size_MHz": 36.8, "highest_NQR_line_MHz": 18.4}, "Cl2": {"Vzz_1e21_V_per_m2": 17.7, "asymmetry": 0.22, "Vzz_axis": "towards a neighbouring Pd", "isotope": "35Cl", "quadrupole_coupling_size_MHz": 35.0, "highest_NQR_line_MHz": 17.7}, "Cl3": {"Vzz_1e21_V_per_m2": 18.9, "asymmetry": 0.18, "Vzz_axis": "towards a neighbouring Pd", "isotope": "35Cl", "quadrupole_coupling_size_MHz": 37.3, "highest_NQR_line_MHz": 18.7}, "Cl4": {"Vzz_1e21_V_per_m2": 17.1, "asymmetry": 0.08, "Vzz_axis": "towards a neighbouring Pd", "isotope": "35Cl", "quadrupole_coupling_size_MHz": 33.8, "highest_NQR_line_MHz": 16.9}}}, "structure": {"cell": {"a": 6.576, "b": 6.831, "c": 13.34, "alpha": 77.58, "beta": 81.57, "gamma": 72.54}, "sites": [["N", "2i", 0.179, 0.4867, 0.176], ["N", "2i", 0.4093, 0.329, 0.3213], ["H", "2i", 0.0329, 0.6569, 0.725], ["H", "2i", 0.0801, 0.3848, 0.7233], ["H", "2i", 0.084, 0.5534, 0.1153], ["H", "2i", 0.1429, 0.2888, 0.4241], ["H", "2i", 0.1755, 0.5462, 0.3965], ["H", "2i", 0.2117, 0.7675, 0.2012], ["H", "2i", 0.2141, 0.1917, 0.1414], ["H", "2i", 0.3618, 0.5607, 0.7828], ["H", "2i", 0.3477, 0.0542, 0.306], ["H", "2i", 0.3937, 0.6588, 0.1016], ["H", "2i", 0.4324, 0.2983, 0.0939], ["H", "2i", 0.4061, 0.9088, 0.7588], ["H", "2i", 0.5023, 0.3945, 0.6929], ["H", "2i", 0.5063, 0.2649, 0.3821], ["Pd", "1a", 0, 0, 0], ["Pd", "1b", 0, 0, 0.5], ["C", "2i", 0.0406, 0.4664, 0.2752], ["C", "2i", 0.1831, 0.411, 0.3636], ["C", "2i", 0.317, 0.2754, 0.1595], ["C", "2i", 0.3174, 0.6241, 0.1788], ["C", "2i", 0.4254, 0.1669, 0.2584], ["C", "2i", 0.4833, 0.5064, 0.256], ["Cl", "2i", 0.0604, 0.0324, 0.6611], ["Cl", "2i", 0.1581, 0.6918, 0.9389], ["Cl", "2i", 0.2567, 0.1502, 0.9041], ["Cl", "2i", 0.3387, 0.7698, 0.4851]], "relaxed_in": "r²SCAN+rVV10", "starting_structure": "a measured one from the Crystallography Open Database"}, "ground_state": {"method": "r²SCAN+rVV10", "program": "dft", "energy_above_hull_meV_per_atom": 132, "magnetic_order": "none"}, "notes_on_the_results": {"notes": ["In 10²¹ V/m², Vzz comes out as −17.1 (asymmetry 0.02) at Pd1 and −16.3 (asymmetry 0.06) at Pd2. That isn't given as a value, since it's what is left of large parts that cancel, on which our codes have disagreed.", "By Löwdin's projections, Cl1's p orbital along the axis of Vzz holds 1.63 electrons, and the two across it 1.95 each on average; Cl2's p orbital along the axis of Vzz holds 1.65 electrons, and the two across it 1.94 each on average; Cl3's p orbital along the axis of Vzz holds 1.64 electrons, and the two across it 1.95 each on average. These counts move charge from anions to cations, so they compare only between sites with like neighbours, and to about 0.03 electron. In our tests such counts followed large changes of a gradient, but not always those of about 10%.", "The remaining notes are on the crystal's structure and ground state.", "In our tests on crystals of molecules, so narrow a gap in r²SCAN+rVV10 was typically 25 to 40% narrower than HSE06's."]}, "run_times": {"this_property": ["r²SCAN+rVV10 single point with electric field gradients (54 atoms, 80 k-points): 23 s on 16 vCPUs (AMD EPYC).", "r²SCAN+rVV10 single point (54 atoms, 80 k-points): 37 s on 16 vCPUs (AMD EPYC).", "Together these used 16 vCPU-minutes."]}}